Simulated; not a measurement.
{"material": "In(101) on WB(112) (α-MoB structure)", "family": "metal films on borides", "design": {"metal": "In(101)", "substrate": "WB(112)"}, "interface": "In(101) on WB(112) (α-MoB structure)", "metal_structure": "body-centred tetragonal", "model": "A clean film on a clean face, at 0 K. It is strained to a common cell with at least six of its atoms to a layer, and never to a smaller one or a multiple of that, even where the two lattices match, so it usually meets the face at many different sites. The work of adhesion is the work to part them, or twice the metal's surface energy if that is less. The contact angle follows from it by the Young–Dupré equation.", "method": "r²SCAN+rVV10 with PAW at 450 eV, in the DFT code. The learned potential PET-MAD searched for the face's reconstruction and the film's placing, and DFT relaxed the lowest that it found, with the ceramic's lower half held and the film's outer layers rigid. There is no dipole correction. Each material's crystal and surface energy, and an insulator's band edges, were calculated once beforehand, and aren't among this design's timed runs.", "check_against_measurements": {"summary": "The work of adhesion was compared with published wetting, mostly read at second hand (Samsonov 1973, Passerone 2006 and 2007, and others). Nearly all is of liquid drops, whose works were divided by 0.78, the median ratio of the liquids' measured tensions to the calculated surface energies. On 18 pairs, changes were 1.21 J/m² off, against 1.36 for predicting none. All 18 were calculated to wet fully, though 13 were measured at over 90°, perhaps on oxidised faces. Each value is then twice the metal's surface energy, whatever the substrate. With one disputed pair, Cu on TiB₂, the method is no better than predicting no change. The height is unchecked. Those pairs are all on TiB₂, ZrB₂ and HfB₂, so the other borides are unchecked, as are films of Sb, Bi and compounds.", "properties": {"work of adhesion": {"bar": "missed, with an error in a change of 1.21 J/m² where at most 0.45 was allowed, and 55% of signs right where 80% were needed", "least_change_taken_as_resolved": "1.3 J/m²"}}}, "caution": "Some of these results are doubtful; see the notes after them.", "work_of_adhesion_J_per_m2": 1.03, "work_to_part_J_per_m2": 1.82, "work_to_part_before_sides_relax_J_per_m2": 2.35, "work_to_part_by_PET_MAD_J_per_m2": 1.52, "given_back_as_sides_relax_J_per_m2": {"film": 0.22, "ceramic": 0.3}, "contact_angle_degrees": 0, "metal_surface_energy_J_per_m2": 0.52, "ceramic_surface_energy_mean_of_both_faces_J_per_m2": 2.81, "first_layer_above_highest_ceramic_atom_angstrom": 2.09, "first_layer_to_nearest_ceramic_atom": {"In–B": {"least_angstrom": 2.43, "mean_angstrom": 2.59, "film_atoms": 8, "film_atoms_near_the_least": 8, "near_means_within_angstrom": 0.35}, "In–W": {"least_angstrom": 2.93, "mean_angstrom": 2.97, "film_atoms": 8, "film_atoms_near_the_least": 8, "near_means_within_angstrom": 0.35}}, "in_the_top_angstrom_of_a_cell_of_the_bare_face": "4 B and 4 W", "area_angstrom2": 77.0, "film_principal_strains": [0.0551, -0.0393], "angle_as_laid_between_film_shortest_in_plane_bond_and_face_shortest_repeat_degrees": 44.6, "k_mesh": [3, 3, 1], "crystals": ["WB is indexed in I41/amd, with a = 3.124 Å, c = 16.869 Å, as DFT relaxed it. It started from the Crystallography Open Database's entry 9008954, which PET-MAD relaxed first."], "structure_relaxed_by_PET_MAD": {"cell_angstrom": [[0.0, 8.719, 0.0], [-8.835, 0.0, 0.0], [0.0, 0.0, 28.632]], "elements": ["B", "B", "B", "B", "W", "W", "W", "W", "W", "W", "W", "W", "B", "B", "B", "B", "B", "B", "B", "B", "W", "W", "W", "W", "W", "W", "W", "W", "B", "B", "B", "B", "B", "B", "B", "B", "W", "W", "W", "W", "W", "W", "W", "W", "B", "B", "B", "B", "B", "B", "B", "B", "W", "W", "W", "W", "W", "W", "W", "W", "B", "B", "B", "B", "In", "In", "In", "In", "In", "In", "In", "In", "In", "In", "In", "In", "In", "In", "In", "In", "In", "In", "In", "In", "In", "In", "In", "In", "In", "In", "In", "In", "In", "In", "In", "In"], "positions_angstrom": [[-1.116, 6.413, 5.5], [-5.533, 6.413, 5.5], [-4.404, 2.053, 5.5], [-8.822, 2.053, 5.5], [-2.214, 2.634, 5.838], [-6.631, 2.634, 5.838], [-3.307, 6.994, 5.838], [-7.725, 6.994, 5.838], [-1.119, 0.02, 6.148], [-5.537, 0.02, 6.148], [-4.402, 4.379, 6.148], [-8.819, 4.379, 6.148], [-2.165, 5.002, 5.744], [-6.582, 5.002, 5.744], [-3.356, 0.642, 5.743], [-7.773, 0.642, 5.743], [-3.326, 5.796, 7.663], [-7.744, 5.796, 7.663], [-2.195, 1.437, 7.663], [-6.613, 1.437, 7.663], [-4.392, 2.096, 7.854], [-8.81, 2.096, 7.854], [-1.129, 6.456, 7.854], [-5.547, 6.456, 7.854], [-3.313, 8.185, 8.246], [-7.73, 8.185, 8.246], [-2.209, 3.826, 8.246], [-6.626, 3.826, 8.246], [-4.417, 4.491, 8.42], [0.0, 4.491, 8.42], [-1.104, 0.132, 8.42], [-5.522, 0.132, 8.42], [-1.115, 5.233, 9.811], [-5.534, 5.232, 9.808], [-4.408, 0.876, 9.805], [0.01, 0.877, 9.812], [-2.197, 1.556, 9.962], [-6.614, 1.554, 9.961], [-3.325, 5.91, 9.959], [-7.743, 5.91, 9.962], [-1.112, 7.634, 10.374], [-5.531, 7.633, 10.365], [-4.41, 3.271, 10.372], [-8.828, 3.27, 10.371], [-2.217, 3.947, 10.6], [-6.635, 3.948, 10.603], [-3.307, 8.311, 10.584], [-7.727, 8.312, 10.594], [-3.334, 4.698, 12.035], [-7.749, 4.693, 12.045], [-2.192, 0.335, 12.016], [-6.611, 0.339, 12.027], [-4.402, 1.037, 12.066], [-8.829, 1.043, 12.077], [-1.113, 5.4, 12.075], [-5.53, 5.406, 12.07], [-3.329, 7.093, 12.469], [-7.737, 7.089, 12.483], [-2.201, 2.732, 12.505], [-6.616, 2.723, 12.5], [-4.405, 3.408, 12.634], [-8.818, 3.404, 12.632], [-1.126, 7.746, 12.658], [-5.542, 7.758, 12.635], [-4.98, 6.876, 14.898], [-4.664, 11.086, 14.836], [-7.098, 9.103, 14.584], [-6.992, 13.428, 14.619], [-9.151, 11.256, 14.909], [-9.318, 6.706, 14.912], [-11.582, 13.511, 14.592], [-2.52, 9.058, 14.557], [-3.419, 13.792, 17.642], [-4.786, 10.74, 17.76], [-5.597, 7.324, 17.754], [-6.934, 12.979, 17.681], [-7.851, 9.44, 17.645], [-9.186, 15.091, 17.826], [-10.062, 11.647, 17.762], [-2.496, 8.607, 17.641], [-2.397, 14.955, 20.433], [-3.502, 11.685, 20.433], [-4.606, 8.416, 20.433], [-5.71, 13.865, 20.433], [-6.815, 10.595, 20.433], [-7.919, 7.326, 20.433], [-9.023, 12.775, 20.433], [-10.128, 9.505, 20.433], [-4.381, 15.177, 23.132], [-5.485, 11.907, 23.132], [-6.59, 8.638, 23.132], [-7.694, 14.087, 23.132], [-8.798, 10.817, 23.132], [-9.903, 7.548, 23.132], [-2.172, 12.997, 23.132], [-3.276, 9.727, 23.132]]}, "structure_relaxed_by_DFT": {"cell_angstrom": [[0.0, 8.719, 0.0], [-8.835, 0.0, 0.0], [0.0, 0.0, 28.632]], "elements": ["B", "B", "B", "B", "W", "W", "W", "W", "W", "W", "W", "W", "B", "B", "B", "B", "B", "B", "B", "B", "W", "W", "W", "W", "W", "W", "W", "W", "B", "B", "B", "B", "B", "B", "B", "B", "W", "W", "W", "W", "W", "W", "W", "W", "B", "B", "B", "B", "B", "B", "B", "B", "W", "W", "W", "W", "W", "W", "W", "W", "B", "B", "B", "B", "In", "In", "In", "In", "In", "In", "In", "In", "In", "In", "In", "In", "In", "In", "In", "In", "In", "In", "In", "In", "In", "In", "In", "In", "In", "In", "In", "In", "In", "In", "In", "In"], "positions_angstrom": [[-1.116, 6.413, 5.5], [-5.533, 6.413, 5.5], [-4.404, 2.053, 5.5], [-8.822, 2.053, 5.5], [-2.214, 2.634, 5.838], [-6.631, 2.634, 5.838], [-3.307, 6.994, 5.838], [-7.725, 6.994, 5.838], [-1.119, 0.02, 6.148], [-5.537, 0.02, 6.148], [-4.402, 4.379, 6.148], [-8.819, 4.379, 6.148], [-2.165, 5.002, 5.744], [-6.582, 5.002, 5.744], [-3.356, 0.642, 5.743], [-7.773, 0.642, 5.743], [-3.326, 5.796, 7.663], [-7.744, 5.796, 7.663], [-2.195, 1.437, 7.663], [-6.613, 1.437, 7.663], [-4.392, 2.096, 7.854], [-8.81, 2.096, 7.854], [-1.129, 6.456, 7.854], [-5.547, 6.456, 7.854], [-3.313, 8.185, 8.246], [-7.73, 8.185, 8.246], [-2.209, 3.826, 8.246], [-6.626, 3.826, 8.246], [-4.417, 4.491, 8.42], [0.0, 4.491, 8.42], [-1.104, 0.132, 8.42], [-5.522, 0.132, 8.42], [-1.111, 5.237, 9.807], [-5.531, 5.236, 9.806], [-4.413, 0.877, 9.802], [0.005, 0.876, 9.808], [-2.206, 1.548, 9.954], [-6.624, 1.544, 9.953], [-3.32, 5.904, 9.954], [-7.737, 5.902, 9.957], [-1.112, 7.624, 10.378], [-5.532, 7.624, 10.365], [-4.414, 3.266, 10.37], [-8.829, 3.267, 10.369], [-2.223, 3.935, 10.565], [-6.638, 3.937, 10.567], [-3.302, 8.294, 10.561], [-7.724, 8.295, 10.569], [-3.33, 4.669, 12.039], [-7.747, 4.668, 12.07], [-2.198, 0.306, 12.03], [-6.615, 0.308, 12.043], [-4.417, 0.992, 12.055], [-8.84, 1.001, 12.063], [-1.108, 5.353, 12.066], [-5.528, 5.358, 12.064], [-3.345, 7.064, 12.444], [-7.754, 7.065, 12.455], [-2.191, 2.708, 12.453], [-6.607, 2.698, 12.444], [-4.397, 3.341, 12.646], [-8.811, 3.338, 12.644], [-1.138, 7.693, 12.667], [-5.554, 7.705, 12.629], [-5.099, 6.814, 14.842], [-4.85, 10.92, 14.819], [-7.311, 9.022, 14.654], [-6.974, 13.246, 14.703], [-9.357, 11.204, 14.911], [-9.354, 6.511, 14.855], [-11.683, 13.396, 14.64], [-2.61, 8.946, 14.622], [-3.308, 13.69, 17.695], [-4.868, 10.777, 17.796], [-5.47, 7.178, 17.769], [-7.031, 13.006, 17.754], [-7.745, 9.333, 17.698], [-9.227, 15.178, 17.826], [-9.994, 11.523, 17.834], [-2.57, 8.644, 17.68], [-2.305, 15.073, 20.415], [-3.41, 11.803, 20.415], [-4.514, 8.534, 20.415], [-5.618, 13.983, 20.415], [-6.723, 10.713, 20.415], [-7.827, 7.444, 20.415], [-8.932, 12.893, 20.415], [-10.036, 9.624, 20.415], [-4.289, 15.295, 23.114], [-5.394, 12.025, 23.114], [-6.498, 8.756, 23.114], [-7.602, 14.205, 23.114], [-8.706, 10.936, 23.114], [-9.811, 7.666, 23.114], [-2.08, 13.115, 23.114], [-3.185, 9.846, 23.114]]}, "work_of_adhesion_is_capped": "The calculated work to part is larger than the metal's own work of cohesion, so the work of adhesion is the latter. The work to part is the interface's, and a margin of under about 0.1 J/m² doesn't settle which would break first.", "notes_on_the_results": {"warnings": ["The first layer's atoms have moved sideways against one another by 0.9 Å in rms, so that layer has turned or rearranged under the rest of the film, and the results are for that structure. In PET-MAD this placing takes 1.52 J/m² to part, against a median of 1.51 for all 16."]}, "run_times": ["search of a film's placings with PET-MAD (96 atoms): 71 s on 16 vCPUs (AMD EPYC).", "r²SCAN+rVV10 relaxation of a slab, 5 runs (32 to 96 atoms): 26 to 375 s each on 16 vCPUs (AMD EPYC)."]}